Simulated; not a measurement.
{"formula": "Tb(SO4)(OH)", "space_group": "P2_1/c", "property": "relaxed structure and formation energy", "method": {"name": "r²SCAN", "program": "our DFT code", "known_error": "On compounds of trivalent lanthanides with 4f in the core in our tests, it missed measured volumes by 1.5% and five formation enthalpies by 0.1 eV per atom on average. Its competing phases and elements may have used any of our builds. Put on one zero, their energies agreed within 0.13 meV per atom in nine of ten, but about one magnetic run in fifty ended in another state."}, "notes": ["The hull is built from a list of measured and predicted phases of these elements, in the same method. Most of those were relaxed by a learned potential and then loosely by DFT, which in a few left the potential's cell as it was.", "A label such as Tb1 counts that element's sites, in the structure's order.", "Our list of phases has no other structure of this formula, so none was compared.", "Tb is calculated as trivalent, with its 4f electrons held in the core, so their moment and levels are left out. Its PAW file is pslibrary's, regenerated with an added f projector that was set by agreement with VASP.", "Holding 4f in the core leaves false steps in formation energy from one lanthanide to the next. In our tests against measurement, and relative to La₂O₃, the sesquioxides in plain r²SCAN are bound too weakly by 0.4 eV for each Pr, 0.25 for Nd and 0.1 for Sm, and too strongly by up to 0.1 for Tb to Er and 0.2 for Tm. Gd's and Lu's, with 4f in the valence, are 0.15 and 0.2 too weak on that scale. The steps are smaller in alloys. The energy above the hull mostly cancels these steps. A frozen 4f shell overstates the lanthanides' contraction. In our r²SCAN tests against measured cells, insulators' volumes were typically 2% too large with Pr or Nd and 1 to 2% too small with Dy to Tm, against 0.5% too large with Y, La or Lu. Tb's filled 4f level can really lie above the anions' bands, and narrow the gap greatly. Tb₂O₃'s measured optical gap is 3.8 eV (quoted by Gillen et al., arXiv:1208.0503), while in our test HSE06 gave 5.1 with Tb's 4f shell frozen.", "The gap in r²SCAN is usually too narrow, unless a real 4f level lies inside it."], "values": {"formation_energy_eV_per_atom": -2.302, "energy_above_hull_meV_per_atom": 0, "band_gap_eV": 6.33, "gap_is_direct": true, "least_direct_gap_eV": 6.33, "density_g_per_cm3": 5.08, "volume_Å3_per_atom": 11.12, "magnetic_order_without_4f_moments": "none", "dimensions_of_bonding": 3, "is_polar": false, "nearest_neighbours_Å": {"H–O": 0.97, "S–O": 1.46, "Tb–O": 2.26}, "neighbours": {"Tb1 and Tb2": "8 O at 2.26 to 2.69 Å [more O from 3.39 Å]", "H1": "1 O at 0.97 Å, facing 1 O at 2.13 Å (O–H···O 112°)", "H2": "1 O at 0.97 Å, facing 1 O at 2.29 Å (O–H···O 163°)", "S1 and S2": "4 O at 1.46 to 1.50 Å", "O1 and O9": "1 H at 0.97 Å and 3 Tb at 2.33 to 2.40 Å", "O2, O4, O6, O7, O8 and O10": "1 S at 1.46 to 1.48 Å and 1 Tb at 2.26 to 2.35 Å", "O3 and O5": "1 S at 1.49 to 1.50 Å and 2 Tb at 2.42 to 2.69 Å"}, "shortest_distances_of_other_pairs_Å": {"Tb–Tb": 3.68}, "lowest_mixture_of_other_formulas": [{"formula": "Tb2(SO4)3", "space_group": "Pbcn", "share_of_atoms": 0.398, "formation_energy_eV_per_atom": -2.323, "structure_is_from": "the Materials Project"}, {"formula": "Tb2(SO4)3·8H2O", "space_group": "C2/c", "share_of_atoms": 0.32, "formation_energy_eV_per_atom": -1.598, "structure_is_from": "the Materials Project"}, {"formula": "Tb2O2(SO4)", "space_group": "C2/c", "share_of_atoms": 0.281, "formation_energy_eV_per_atom": -2.974, "structure_is_by_analogy": true}], "energy_above_that_mixture_meV_per_atom": -28}, "measured": ["Measured at 100 K: a = 8.008 Å, b = 10.894 Å, c = 11.083 Å and β = 132.51° (Zehnder et al., Inorganic Chemistry, 2011; COD 4324283). The relaxed volume is 0.1% smaller. In the measured cell, the relaxed fractional coordinates put every atom but H within 0.05 Å of its measured place, and every H within 0.16 Å. A measured place of H is often rough, above all where it was found with X-rays, which hardly see H and put it too near the atom that it is bonded to.", "Measured: volume 11.14 Å³/atom (100 K, diffraction)."], "structure": {"cell": {"a": 7.989, "b": 10.945, "c": 11.042, "beta": 132.5}, "sites": [["Tb", "4e", 0.2109, 0.0618, 0.3723], ["Tb", "4e", 0.2777, 0.5758, 0.5895], ["H", "4e", 0.0466, 0.12, 0.8821], ["H", "4e", 0.4493, 0.5874, 0.1431], ["S", "4e", 0.1336, 0.1713, 0.6345], ["S", "4e", 0.4091, 0.691, 0.366], ["O", "4e", 0.0293, 0.5459, 0.6298], ["O", "4e", 0.0482, 0.5953, 0.9027], ["O", "4e", 0.0962, 0.1995, 0.1565], ["O", "4e", 0.125, 0.1721, 0.4973], ["O", "4e", 0.2297, 0.6277, 0.3497], ["O", "4e", 0.3189, 0.7376, 0.206], ["O", "4e", 0.3542, 0.1263, 0.7832], ["O", "4e", 0.4069, 0.1045, 0.0711], ["O", "4e", 0.4854, 0.0126, 0.3566], ["O", "4e", 0.4933, 0.7058, 0.9799]], "relaxed_in": "r²SCAN", "before_relaxation": {"source": "a measured one from the Crystallography Open Database", "space_group": "P2_1/c", "cell": {"a": 8.008, "b": 10.894, "c": 11.083, "beta": 132.51}, "sites": [["Tb", "4e", 0.2112, 0.0611, 0.3727], ["Tb", "4e", 0.2777, 0.5767, 0.5891], ["H", "4e", 0.0274, 0.1277, 0.8676], ["H", "4e", 0.4608, 0.5939, 0.1492], ["S", "4e", 0.1342, 0.1724, 0.6339], ["S", "4e", 0.4072, 0.6902, 0.3654], ["O", "4e", 0.0296, 0.547, 0.6297], ["O", "4e", 0.0464, 0.5951, 0.9035], ["O", "4e", 0.0942, 0.198, 0.1546], ["O", "4e", 0.1266, 0.173, 0.4979], ["O", "4e", 0.2268, 0.6262, 0.3485], ["O", "4e", 0.3185, 0.7345, 0.2058], ["O", "4e", 0.3539, 0.1288, 0.783], ["O", "4e", 0.408, 0.1038, 0.0682], ["O", "4e", 0.4859, 0.0127, 0.3557], ["O", "4e", 0.4868, 0.705, 0.9758]]}}, "notes_on_the_results": {"notes": ["DFT reaches this structure both by itself and after a learned potential has taken the relaxation's first steps. No distortion of lower symmetry was looked for, except any that an order of spins or orbitals brings, so the crystal may be unstable against one.", "Through its 8 O, each Tb shares a face with 1 Tb, edges with 2 Tb, and corners with 1 Tb and 5 S. Through its 4 O, each S shares corners with 5 Tb.", "The formation energy is relative to hcp Tb (taken without spin, though weak 5d moments would lower that metal by about 20 meV per atom in r²SCAN with 4f frozen), H₂ molecules, orthorhombic S₈ and O₂ molecules.", "The relaxed crystal is itself among the listed phases, one from the Materials Project, and the Materials Project or the COD lists a sample in its space group.", "No moments survive from a start with parallel spins.", "The band gap is direct, at Γ."]}, "run_times": {"relaxation_and_ground_state": ["The learned potential PET-OMat, first guess at the structure, which DFT may not use (64 atoms): 17 s on 4 vCPUs (AMD EPYC).", "Our DFT code, r²SCAN single point, 3 runs (64 atoms): from 14 s (16 k-points, spin-polarised) to 37 s (60 k-points) on 16 vCPUs (AMD EPYC), summing to 87 s.", "Our DFT code, r²SCAN relaxation, 2 runs (64 atoms, 7 steps): 21 s (8 k-points) and 25 s (16 k-points) on 16 vCPUs (AMD EPYC).", "Our DFT code, r²SCAN single point with band energies, 2 runs (64 atoms, 16 k-points): 14 s (bands at 5 k-points) and 36 s (bands at 59 k-points) on 16 vCPUs (AMD EPYC).", "Together these used 50 vCPU-minutes."]}}